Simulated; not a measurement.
{"formula": "ZrGe2", "space_group": "Fddd", "property": "plasma frequency and Fermi velocity", "method": {"name": "r²SCAN", "program": "The DFT code and BoltzTraP2 26.3.1", "known_error": "In our tests on 28 metals, its plasma frequencies missed the measured ones by 13% in the median and were mostly too high, most of all in the magnets Fe and FeSn, at 1.7 and 2.6 times the measured."}, "notes": ["BoltzTraP2 interpolated the bands from 828 irreducible k-points. The sums over the Fermi surface are at 300 K, without spin–orbit coupling. The plasma frequency is Drude's, unscreened. All electrons are taken to have one mean free path λ, which isn't calculated. Correlations that make electrons heavier are left out."], "structure": {"origin_choice": 2, "cell": {"a": 5.27, "b": 8.995, "c": 9.16}, "sites": [["Zr", "8a", 0.125, 0.125, 0.125], ["Ge", "16f", 0.125, 0.4642, 0.125]], "relaxed_in": "r²SCAN", "starting_structure": "a calculated one from the Alexandria database"}, "values": {"plasma_frequency_eV": 5.46, "rms_fermi_velocity_1e5_m_per_s": 7.87, "resistivity_times_mean_free_path_1e-16_ohm_m2": 13.8, "lowest_plasma_frequency_eV": 5.25, "highest_plasma_frequency_eV": 5.72, "resistivity_times_mean_free_path_along_best_axis_1e-16_ohm_m2": 11.8, "resistivity_times_mean_free_path_along_worst_axis_1e-16_ohm_m2": 15.8}, "ground_state": {"method": "r²SCAN", "program": "dft", "energy_above_hull_meV_per_atom": 90, "magnetic_order": "none"}, "notes_on_the_results": {"notes": ["The plasma frequency is 5.72 eV along a, 5.39 along b and 5.25 along c, with a root mean square of 5.46. On their own k-mesh, these sums have 0.33 states per eV and atom at the Fermi level.", "The resistivity times λ is 11.8 × 10⁻¹⁶ Ω m² along a, 14.5 along b and 15.8 along c, with a harmonic mean of 13.8.", "The remaining notes are on the crystal's structure and ground state.", "The crystal lies 90 meV per atom above another structure of this formula, a measured one (COD 2310672) in space group Cmcm."]}, "run_times": {"this_property": ["r²SCAN single point with band energies (6 atoms, 432 k-points, bands at 125 k-points): 12 s on 4 vCPUs (AMD EPYC).", "r²SCAN single point with band energies, 4 runs (6 atoms, 432 k-points): from 9 s (bands at 313 k-points) to 14 s (bands at 828 k-points) on 16 vCPUs (AMD EPYC), summing to 46 s.", "BoltzTraP2, band interpolation and Boltzmann transport, 3 runs (6 atoms, 4 bands): from 10 s (125 irreducible k-points) to 13 s (828 irreducible k-points) on 4 vCPUs (AMD EPYC), summing to 34 s.", "Together these used 15 vCPU-minutes."]}}